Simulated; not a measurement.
{"formula": "Ca2YNbO6", "space_group": "P2_1/c", "property": "electronic permittivity and Born charges", "method": {"name": "HSE06 perturbation theory, with the ions held, on the structure from r²SCAN", "program": "our DFT code", "known_error": "In our tests of HSE06 on 19 crystals without moments, the electronic permittivity was typically 2% from the measured one, and at worst 35% too low."}, "notes": ["Those differ slightly, which adds to the error of any difference between the runs, and can by itself fail a check.", "The indices and the reflectance, at normal incidence, hold well below the gap and above the vibrations, and the polarisability is by Clausius and Mossotti's relation. A single permittivity is a mean over directions, and the single index and the reflectance follow from the mean electronic permittivity. The principal indices are listed lowest first, and the birefringence is their spread.", "Tensors have x along a and y in the plane of a and b, and a Born tensor is that of the atom at its site's listed position, with a row for each direction of the field. An element's sites are numbered in the structure's order.", "The structure's stability wasn't tested in HSE06.", "The remaining notes are on the crystal's structure and ground state.", "In a wide-gap oxide of Ti, V, Nb, Ta, Mo or W, the gap in r²SCAN is typically 0 to 15% below the measured edge of absorption, by our tests."], "caution": "Some of these results are doubtful; see the notes after them.", "structure": {"cell": {"a": 5.582, "b": 5.817, "c": 9.787, "beta": 124.66}, "sites": [["Ca", "4e", 0.2618, 0.0546, 0.7465], ["Y", "2a", 0, 0, 0], ["Nb", "2d", 0.5, 0, 0.5], ["O", "4e", 0.1531, 0.0489, 0.2666], ["O", "4e", 0.2655, 0.6835, 0.0548], ["O", "4e", 0.3877, 0.2148, 0.0663]], "relaxed_in": "r²SCAN", "starting_structure": "a calculated one from the Materials Project"}, "values": {"electronic_permittivity": 4.02, "refractive_index": 2.0, "principal_refractive_indices": [1.989, 2.009, 2.014], "birefringence": 0.025, "reflectance_below_the_gap": 0.112, "electronic_polarisability_Å3_per_formula_unit": 15.6, "electronic_permittivity_tensor": [[4.02, 0, -0.03], [0, 4.05, 0], [-0.03, 0, 3.97]], "born_charges_e": [{"site": "Ca", "mean": 2.4, "tensor": [[2.45, -0.11, -0.1], [-0.19, 2.41, 0.05], [0.04, 0.16, 2.34]]}, {"site": "Y", "mean": 4.38, "tensor": [[4.31, -0.42, 0.58], [0.28, 4.53, 0.1], [-0.44, 0.29, 4.31]]}, {"site": "Nb", "mean": 6.69, "tensor": [[6.74, -0.35, -0.5], [0.12, 6.73, -0.09], [0.21, -0.19, 6.6]]}, {"site": "O1", "mean": -2.64, "tensor": [[-2.04, -0.01, -0.42], [-0.12, -1.75, 0.22], [-0.41, 0.21, -4.12]]}, {"site": "O2", "mean": -2.65, "tensor": [[-3.28, 1.2, 0.26], [1.22, -2.86, -0.11], [0.27, -0.08, -1.81]]}, {"site": "O3", "mean": -2.65, "tensor": [[-2.66, -1.15, 0.22], [-1.19, -3.43, 0.42], [0.22, 0.42, -1.86]]}]}, "ground_state": {"method": "r²SCAN", "program": "our DFT code", "energy_above_hull_meV_per_atom": 10, "magnetic_order": "none"}, "notes_on_the_results": {"notes": ["The field's k-mesh was a little too coarse. So HSE06's response is corrected by two thirds of the change that r²SCAN shows from that mesh to a converged one, since HSE06's electronic permittivity changed by about that share in our tests. Uncorrected, the mean electronic permittivity is 3.99.", "The remaining notes are on the crystal's structure and ground state.", "An estimate puts this formula's other structure higher. It rests on a stored DFT result in VASP's r²SCAN, shifted by a fit to the scale of our DFT code's r²SCAN. Only the shift depends on a structure that a learned potential relaxed."]}, "run_times": {"this_property": ["Our DFT code, HSE06 single point (20 atoms, 12 k-points): 15 s on 16 vCPUs (Intel Xeon).", "Our DFT code, HSE06 DFPT permittivity and Born charges with their ground state (20 atoms, 12 k-points): 4.9 min on 16 vCPUs (Intel Xeon).", "Our DFT code, r²SCAN DFPT permittivity and Born charges with their ground state (20 atoms, 12 k-points): 40 s on 16 vCPUs (Intel Xeon).", "Our DFT code, r²SCAN DFPT permittivity and Born charges with their ground state (20 atoms, 36 k-points, further k-points of its own for the field's response): 4 s on one H100 GPU.", "Together these used 93 vCPU-minutes and 4 s of an H100."]}}